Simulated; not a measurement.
{"formula": "Ti2Se", "space_group": "Pnnm", "property": "surface energy and work function", "of": {"face": "(1 0 0)", "termination": "Se, with TiSe at 0.68 Å beneath it as cut"}, "method": {"name": "r²SCAN on a slab", "program": "dft", "known_error": "In our r²SCAN tests on four faces of Fe and Ni, work functions were 0.25 to 1.0 eV too low, and Fe's mean surface energy matched measurement; other magnets' are untested."}, "notes": ["Those differ slightly, which adds to the error of any difference between the runs, and can by itself fail a check.", "The slab was started in the crystal's magnetic order, and no other was tried at the face.", "The surface stress is rough: in our test on one face of a metal, it went from 0.8 to 1.9 N/m with the mesh and the thickness.", "The cut parts a slightly buckled plane of atoms, and a face that ends in the whole plane can have very different values.", "The cut breaks 28.1 Ti–Se (2.56 to 2.66 Å) and 24.1 Ti–Ti (3.13 to 3.45 Å) bonds per nm², for the two new faces together.", "The slab is bare and stoichiometric. A learned potential (PET-OMat) chose its cut and starting positions, from which r²SCAN relaxed it. A reconstruction may have been missed, and no other thickness was tried."], "caution": "The crystal's structure or ground state is in some doubt; see the notes after the results.", "values": {"surface_energy_J_per_m2": 1.14, "work_function_eV": 3.88, "tensile_surface_stress_averaged_over_directions_N_per_m": 0.8, "outer_atoms_move_out_from_slab_middle_A": {"Se": -0.11}}, "structure": {"cell": {"a": 11.722, "b": 14.488, "c": 3.439}, "sites": [["Ti", "4g", 0.0291, 0.1086, 0], ["Ti", "4g", 0.0867, 0.5765, 0], ["Ti", "4g", 0.3129, 0.7055, 0], ["Ti", "4g", 0.3554, 0.4795, 0], ["Ti", "4g", 0.3861, 0.9257, 0], ["Ti", "4g", 0.4069, 0.2382, 0], ["Se", "4g", 0.0662, 0.294, 0], ["Se", "4g", 0.1878, 0.8501, 0], ["Se", "4g", 0.2544, 0.0863, 0]], "relaxed_in": "r²SCAN", "starting_structure": "a measured one from the Crystallography Open Database", "slab": {"atoms": 72, "thickness_A": 11.7, "surface_cell": {"a": 6.88, "b": 14.49, "gamma": 90.0}}}, "ground_state": {"method": "r²SCAN", "program": "dft", "energy_above_hull_meV_per_atom": 0, "magnetic_order": "antiferromagnetic", "kind_of_order_is_decided_in_this_method": false}, "notes_on_the_results": {"notes": ["Another cut of this face gives 1.13 J/m².", "The remaining notes are on the crystal's structure and ground state.", "The magnetic order is undecided, since the lowest states are too close to rank with confidence. Only some starts reach its moments, and DFT often gives such a metal moments that the real one lacks, so this one's may not be real."]}, "run_times": {"this_property": ["The learned potential PET-OMat, first guess at the structure, which DFT may not use (72 atoms): 13 s on 4 vCPUs (AMD EPYC).", "The learned potential PET-OMat, screening and relaxations of candidate slabs, 2 runs (at most 96 atoms): 46 s (1 face) and 51 s (2 faces) on 16 vCPUs (Intel Xeon).", "r²SCAN relaxation in a fixed cell (72 atoms, 18 k-points, spin-polarised, cell with vacuum, 5 steps): 1.8 h on 16 vCPUs (AMD EPYC).", "r²SCAN single point, 3 runs (72 atoms, spin-polarised): from 6.4 min (200 k-points) to 8.3 min (32 k-points, cell with vacuum) on 32 vCPUs (AMD EPYC), summing to 22 min.", "r²SCAN single point, 2 runs (72 atoms, spin-polarised, cell with vacuum): 5.3 min (32 k-points) and 5.3 min (40 k-points) on 16 vCPUs (AMD EPYC).", "r²SCAN relaxation in a fixed cell, 2 runs (72 atoms, spin-polarised, cell with vacuum, 6 steps): 6.5 min (18 k-points) and 9.8 min (24 k-points) on 16 vCPUs (AMD EPYC).", "Together these used 48 vCPU-hours.", "These runs were for 3 cuts of its faces together."]}}